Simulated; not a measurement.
{"formula": "VCo4Pt", "space_group": "P6/mmm", "property": "magnetic ground state among collinear orders", "method": {"name": "r²SCAN", "program": "dft", "known_error": "On metals of V to Ni other than oxides and halides in our tests, it told rightly whether a magnet has a net moment or is an antiferromagnet in 82 of 96, made strong magnets' net moments 14% too large on average, and gave moments to 13 of 22 that have no magnetic order. Its competing phases and elements may have used any of our builds. Put on one zero, their energies agreed within 0.13 meV per atom in nine of ten, but about one magnetic run in fifty ended in another state."}, "notes": ["The moments are spins alone, and a site's is that within a sphere whose radius is about 0.4 of its atom's shortest bond.", "The values with spin–orbit coupling rest on a further run, with no atom moved and the spins started along c. All the others leave it out.", "Moments that are too large can reverse the polarisation's sign, as they do in iron.", "r²SCAN puts the magnetic metals Cr, Fe and Co too low in energy beside many of their compounds, so one that has been made can seem unstable, most of all where that element is among its competing phases.", "In our tests r²SCAN made most magnetic metals' net moments too large, a few by over half. A weak moment can be several times too large, and even a large one may not be real."], "caution": "Some of these results are doubtful; see the notes after them.", "structure": {"cell": {"a": 4.062, "c": 5.068}, "sites": [["V", "1a", 0, 0, 0], ["Co", "4h", "1/3", "2/3", 0.2442], ["Pt", "1b", 0, 0, 0.5]], "relaxed_in": "r²SCAN", "starting_structure": "a calculated one from the Alexandria database"}, "values": {"magnetic_order": "ferrimagnetic", "kind_of_order_is_decided_in_this_method": true, "net_moment_μB_per_formula_unit": 5.11, "magnetisation_T": 0.82, "site_moments_μB": {"V": -1.66, "Co": 1.83, "Pt": 0.16}, "spin_polarisation_at_fermi_level_percent": -46, "with_spin_orbit": {"sizes_of_spin_moments_μB": {"V": 1.61, "Co": 1.83, "Pt": 0.16}, "net_spin_moment_μB_per_formula_unit": 5.18}, "without_it_on_the_same_k_points": {"sizes_of_spin_moments_μB": {"V": 1.62, "Co": 1.84, "Pt": 0.17}, "net_spin_moment_μB_per_formula_unit": 5.2}, "list_of_orders": [{"order": "the ground state's order (spins opposed in none of the Co–Co pairs at 2.35 Å, none at 2.47 Å, none at 2.59 Å and all of the Co–V pairs at 2.65 Å)", "energy_meV_per_magnetic_atom": 0}, {"order": "spins opposed in none of the Co–Co pairs at 2.35 Å, none at 2.47 Å, all at 2.59 Å and all of the Co–V pairs at 2.65 Å (1.3 μB on V)", "energy_meV_per_magnetic_atom": 32}, {"order": "spins opposed in none of the Co–Co pairs at 2.35 Å, all at 2.47 Å and none at 2.59 Å (no moment on V)", "energy_meV_per_magnetic_atom": 58}, {"order": "spins opposed in all of the Co–Co pairs at 2.35 Å, none at 2.47 Å and none at 2.59 Å (no moment on V)", "energy_meV_per_magnetic_atom": 169}]}, "ground_state": {"method": "r²SCAN", "program": "dft", "energy_above_hull_meV_per_atom": 132}, "notes_on_the_results": {"notes": ["By their coarse meshes of k-points, the list's energies can be several meV off.", "The polarisation is averaged over about 0.1 eV, and is negative since it favours the minority spin.", "Spins are parallel out to 2.59 Å, and opposed in all of the Co–V pairs at 2.65 Å and in none of the Co–Co pairs at 3.41 Å.", "This is the lowest state found from 17 collinear starts. The list's distances and energies, per V or Co atom, are from rougher runs with fewer k-points, on the structure relaxed from parallel spins. Some spins of a parallel start turned over by themselves, so there is no relaxed parallel state to compare with. The list leaves out further states, from +80 up."]}}